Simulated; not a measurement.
{"material": "amorphous SiO₂/largely crystalline HfO₂ with an oxide layer of 75% Y and 25% W", "family": "dipole layers between amorphous silica and largely crystalline hafnia", "design": {"dopant": "Y", "codopant": "W", "share": 25}, "added_cations_1e14_per_cm2": {"W": 1.81, "Y": 5.44}, "method": "Learned potentials made this structure. NEP89 quenched the two films, and PET-MAD relaxed them, and then, with every mass set to 25 u, melted the middle of the stack at 5000 K, held it at 3200 K for 4.5 ps, cooled it to 1400 K in 9 ps and then to 100 K, and relaxed it. r²SCAN at 500 eV (PAW, Γ point, dipole correction) then relaxed it for up to 12 steps, towards 0.12 eV/Å. Atoms tagged 0 stayed where the potentials put them, and those tagged 2 moved as one body. The undoped stacks' and crystalline oxides' values were calculated beforehand in the DFT code, with the same PAW files. A threshold shift is the vacuum step of a blank, which is the same stack with a layer of HfO₂, less this stack's.", "check_against_measurements": "This method missed its check: for six elements, differences between mean shifts were 0.32 V off, where 0.25 was allowed and predicting no change gives 0.44. That supports a large change's direction, and not its size. The other quantities are unchecked. No measured shift was compared for W. Measured with Y alone, in other stacks: −0.14 V for 0.1 nm of its oxide, and −0.22 V for 0.7 nm (Zheng et al., IEEE Transactions on Electron Devices, 2022).", "limits": "There is no silicon channel, gate metal or fixed charge, and the layer was put at the interface by hand. The potentials have no explicit long-range electrostatics. PET-MAD's energies favour large dipoles more than r²SCAN's do, so it probably exaggerates differences between layers. The slab's free faces can set its gap. The melt's height is fixed by an assumed volume for each oxide, which the added thickness mostly repeats.", "note": "This is one small glass. Its step scatters from glass to glass by 0.6 to 1.2 V, depending on the layer, so only the mean of many is a prediction. A state's shares are as the DFT code divides it among the atoms, and another division would give other shares.", "zero_of_the_shifts": "The blank only adds HfO₂ to HfO₂, which should shift nothing, yet its vacuum step lies 0.26 ± 0.05 V from that of the stack with no layer, for an unknown cause. So the zero of these shifts is unsure by about that much, and those from the blank were mostly more negative than the measured ones.", "threshold_shift_of_all_cells_V": {"mean": -0.401, "standard_error": 0.072, "cells": 128, "mean_from_the_stack_with_no_layer": -0.137}, "r2SCAN": {"vacuum_step_hafnia_less_silica_eV": -1.898, "slab_gap_eV": 3.21, "highest_filled_state_shares": {"Si": 0.0, "O": 0.94, "Hf": 0.03, "Y": 0.02, "W": 0.01}, "lowest_empty_state_shares": {"Si": 0.0, "O": 0.38, "Hf": 0.08, "Y": 0.01, "W": 0.53}, "threshold_shift_V": 0.37, "largest_force_left_eV_per_angstrom": 0.092, "dopants": {"W": {"effective_coordination_number": 5.1, "oxygen_bond_angstrom": 1.873, "share_of_its_oxygens_on_Si": 0.0, "share_of_its_oxygens_on_Hf": 0.73}, "Y": {"effective_coordination_number": 5.42, "oxygen_bond_angstrom": 2.252, "share_of_its_oxygens_on_Si": 0.35, "share_of_its_oxygens_on_Hf": 0.65}}, "Si_O_Si_bridges": 42, "oxygens_on_one_Si": 12, "O_O_bonds": 0}, "structure_from_the_learned_potentials": {"cell_angstrom": [10.5, 10.5, 30.0], "elements": "Si O O O O O O O O O Si O Si O O Si Si Si O O O O Si O O O O O Si O O Si O O O Si Si O O O O O O O O Si O Si O O Si Si Si O Si Si Si Si O O Si O O Si O O O Si O O Si O O O Hf Hf Hf O O Hf Hf O O O O Hf O O O Hf O O Hf O O O Hf O O Hf Hf Hf O Hf O O O O Hf O Hf O O O Hf Hf O O O O Hf O Hf O Hf O O O O Hf O O O O O O O Hf O O O O Hf Hf O O O Y W Y O O O O O O O O O Y Y O Y Y W O O", "tags": "10111111100010110000100100100100111111000100100010111111100011001100011121121111111122221112121212122121122122222111212221212212122211211121122211111111111111111111111", "positions_angstrom": [[10.46, 0.282, 13.454], [1.604, 3.578, 8.792], [9.043, 1.615, 9.763], [2.983, 3.486, 11.082], [3.232, 0.512, 18.443], [8.116, 9.656, 9.935], [4.44, 1.318, 10.598], [5.177, 3.306, 12.331], [5.533, 9.426, 10.657], [5.848, 6.997, 9.154], [1.526, 3.075, 7.258], [8.261, 9.441, 5.527], [9.686, 1.99, 11.199], [1.726, 1.472, 7.193], [9.799, 6.799, 12.006], [0.8, 6.739, 11.363], [8.939, 3.014, 6.174], [4.393, 4.19, 7.2], [9.164, 0.213, 7.65], [5.529, 4.785, 6.142], [7.137, 0.237, 12.249], [5.599, 0.946, 6.356], [9.341, 0.075, 6.033], [8.536, 2.643, 20.377], [7.541, 5.536, 7.712], [2.897, 3.779, 6.595], [3.279, 1.52, 12.973], [0.413, 10.182, 5.771], [8.28, 0.438, 8.971], [1.866, 6.908, 12.577], [4.138, 5.215, 8.433], [7.196, 8.347, 6.16], [0.599, 2.703, 11.0], [7.512, 8.241, 12.041], [2.878, 9.738, 10.277], [4.149, 8.31, 14.957], [2.103, 8.658, 9.32], [10.01, 0.575, 11.946], [1.435, 9.415, 8.011], [3.192, 10.084, 6.123], [8.231, 4.339, 5.47], [8.744, 2.927, 12.06], [5.116, 2.912, 7.896], [6.744, 0.899, 8.686], [8.285, 6.717, 9.972], [7.1, 5.345, 6.152], [7.702, 2.66, 7.197], [7.386, 6.855, 8.656], [3.208, 7.572, 8.83], [7.171, 6.848, 5.472], [1.565, 3.803, 10.376], [4.322, 6.51, 9.376], [2.835, 0.287, 13.949], [7.292, 5.697, 12.337], [4.364, 10.319, 9.964], [8.226, 6.765, 11.604], [7.07, 9.565, 11.155], [1.708, 10.411, 6.754], [7.702, 8.119, 7.689], [9.097, 1.572, 5.382], [3.955, 2.384, 11.753], [1.437, 10.12, 13.434], [4.488, 10.1, 8.352], [6.295, 1.896, 7.494], [0.989, 7.912, 10.243], [3.966, 9.619, 13.964], [5.653, 8.899, 6.177], [4.717, 10.113, 6.743], [10.487, 3.394, 6.684], [1.062, 5.304, 10.663], [2.073, 6.312, 14.075], [4.187, 6.233, 10.94], [4.563, 5.928, 24.618], [3.498, 5.539, 19.97], [7.219, 4.203, 20.518], [6.002, 9.432, 23.091], [2.394, 0.648, 20.478], [6.302, 7.096, 18.507], [0.703, 4.1, 19.108], [7.349, 0.699, 20.478], [2.406, 7.726, 20.423], [0.862, 2.386, 21.001], [9.048, 0.296, 19.466], [5.357, 3.244, 15.497], [2.122, 5.93, 24.567], [0.752, 2.431, 23.086], [9.814, 9.43, 24.618], [4.887, 0.681, 22.8], [3.546, 9.509, 20.464], [9.36, 0.725, 15.956], [9.185, 7.909, 19.037], [10.136, 7.681, 22.803], [1.93, 1.655, 17.039], [4.888, 7.679, 22.805], [9.804, 5.364, 17.182], [10.138, 4.181, 22.802], [3.611, 4.116, 15.862], [2.122, 2.431, 24.559], [1.211, 7.666, 18.811], [8.668, 4.179, 24.195], [6.005, 2.43, 23.096], [10.252, 6.059, 18.889], [9.814, 5.93, 24.618], [10.468, 9.413, 18.857], [10.293, 2.233, 17.18], [4.887, 4.179, 22.804], [2.163, 0.678, 22.604], [8.097, 2.459, 15.204], [0.753, 5.931, 23.092], [2.122, 9.434, 24.565], [3.415, 4.178, 24.192], [7.372, 2.433, 24.574], [7.415, 4.176, 22.611], [5.418, 7.577, 14.217], [2.134, 4.118, 20.53], [10.13, 2.329, 19.299], [7.415, 0.686, 22.611], [1.082, 5.997, 20.925], [7.414, 7.68, 22.61], [4.562, 9.429, 24.615], [3.416, 0.678, 24.19], [5.967, 0.239, 19.101], [6.002, 5.929, 23.094], [5.796, 4.377, 18.968], [3.416, 7.679, 24.193], [7.372, 9.434, 24.565], [6.647, 9.415, 21.061], [2.165, 4.182, 22.606], [1.018, 0.883, 18.969], [8.667, 7.68, 24.194], [9.816, 2.429, 24.615], [10.136, 0.68, 22.8], [6.043, 0.925, 14.393], [8.66, 5.487, 20.018], [4.563, 2.428, 24.618], [6.126, 2.387, 20.912], [4.243, 5.65, 17.094], [4.563, 9.578, 18.296], [7.372, 5.931, 24.567], [0.063, 10.011, 16.973], [6.122, 5.919, 20.979], [2.165, 7.68, 22.609], [0.752, 9.43, 23.09], [8.668, 0.68, 24.194], [3.364, 5.215, 14.116], [0.76, 5.627, 14.62], [5.058, 0.878, 16.896], [5.14, 5.706, 12.683], [6.412, 1.738, 16.112], [7.026, 2.372, 13.069], [2.631, 0.74, 15.49], [7.503, 0.016, 16.217], [9.258, 9.943, 14.24], [4.569, 8.778, 16.454], [1.794, 3.321, 15.758], [0.994, 9.394, 20.815], [7.036, 2.39, 17.697], [3.35, 2.468, 20.405], [3.332, 3.038, 17.615], [6.961, 9.495, 14.162], [10.217, 4.019, 15.554], [2.742, 7.498, 14.986], [7.517, 7.546, 20.374], [4.954, 2.237, 18.85], [4.899, 6.013, 18.72], [3.939, 7.676, 18.976], [0.016, 1.566, 14.474]]}, "structure_after_r2SCAN": {"cell_angstrom": [10.5, 10.5, 30.0], "elements": "Si O O O O O O O O O Si O Si O O Si Si Si O O O O Si O O O O O Si O O Si O O O Si Si O O O O O O O O Si O Si O O Si Si Si O Si Si Si Si O O Si O O Si O O O Si O O Si O O O Hf Hf Hf O O Hf Hf O O O O Hf O O O Hf O O Hf O O O Hf O O Hf Hf Hf O Hf O O O O Hf O Hf O O O Hf Hf O O O O Hf O Hf O Hf O O O O Hf O O O O O O O Hf O O O O Hf Hf O O O Y W Y O O O O O O O O O Y Y O Y Y W O O", "tags": "10111111100010110000100100100100111111000100100010111111100011001100011121121111111122221112121212122121122122222111212221212212122211211121122211111111111111111111111", "positions_angstrom": [[10.369, 0.179, 13.413], [1.604, 3.578, 8.792], [9.005, 1.63, 9.771], [2.936, 3.466, 11.106], [3.06, 0.376, 18.386], [8.111, 9.646, 9.925], [4.403, 1.295, 10.607], [5.118, 3.245, 12.354], [5.501, 9.402, 10.64], [5.848, 6.997, 9.154], [1.526, 3.075, 7.258], [8.261, 9.441, 5.527], [9.66, 1.968, 11.207], [1.726, 1.472, 7.193], [9.753, 6.795, 11.996], [0.747, 6.708, 11.338], [8.939, 3.014, 6.174], [4.393, 4.19, 7.2], [9.164, 0.213, 7.65], [5.529, 4.785, 6.142], [7.099, 0.191, 12.221], [5.599, 0.946, 6.356], [9.341, 0.075, 6.033], [8.322, 2.459, 20.312], [7.541, 5.536, 7.712], [2.897, 3.779, 6.595], [3.189, 1.472, 12.972], [0.413, 10.182, 5.771], [8.28, 0.438, 8.971], [1.803, 6.844, 12.562], [4.138, 5.215, 8.433], [7.196, 8.347, 6.16], [0.579, 2.66, 10.998], [7.454, 8.2, 12.007], [2.85, 9.72, 10.276], [4.035, 8.21, 14.899], [2.086, 8.639, 9.311], [9.954, 0.526, 11.91], [1.435, 9.415, 8.011], [3.192, 10.084, 6.123], [8.231, 4.339, 5.47], [8.741, 2.889, 12.117], [5.116, 2.912, 7.896], [6.744, 0.899, 8.686], [8.287, 6.697, 9.962], [7.1, 5.345, 6.152], [7.702, 2.66, 7.197], [7.386, 6.855, 8.656], [3.211, 7.577, 8.82], [7.171, 6.848, 5.472], [1.526, 3.776, 10.376], [4.32, 6.511, 9.365], [2.744, 0.203, 13.905], [7.246, 5.651, 12.294], [4.332, 10.3, 9.958], [8.182, 6.736, 11.588], [7.04, 9.53, 11.12], [1.708, 10.411, 6.754], [7.702, 8.119, 7.689], [9.097, 1.572, 5.382], [3.888, 2.34, 11.762], [1.355, 10.038, 13.369], [4.488, 10.1, 8.352], [6.295, 1.896, 7.494], [0.973, 7.873, 10.22], [3.877, 9.536, 13.924], [5.653, 8.899, 6.177], [4.717, 10.113, 6.743], [10.487, 3.394, 6.684], [0.985, 5.264, 10.654], [1.978, 6.222, 14.048], [4.156, 6.217, 10.923], [4.338, 5.732, 24.553], [3.266, 5.421, 19.958], [7.003, 4.012, 20.448], [5.776, 9.235, 23.026], [2.177, 0.471, 20.419], [6.116, 6.897, 18.443], [0.505, 3.908, 19.044], [7.148, 0.52, 20.417], [2.201, 7.536, 20.359], [0.634, 2.202, 20.938], [8.865, 0.111, 19.436], [5.204, 3.145, 15.51], [1.896, 5.734, 24.502], [0.526, 2.234, 23.021], [9.588, 9.234, 24.553], [4.662, 0.485, 22.735], [3.312, 9.334, 20.414], [9.208, 0.589, 15.898], [8.99, 7.721, 18.979], [9.911, 7.484, 22.738], [1.76, 1.526, 16.981], [4.663, 7.483, 22.74], [9.642, 5.207, 17.105], [9.912, 3.985, 22.737], [3.44, 3.988, 15.812], [1.896, 2.234, 24.494], [1.023, 7.486, 18.75], [8.442, 3.982, 24.13], [5.779, 2.234, 23.031], [10.05, 5.875, 18.823], [9.588, 5.733, 24.553], [10.27, 9.226, 18.796], [10.123, 2.085, 17.122], [4.662, 3.982, 22.739], [1.938, 0.481, 22.539], [7.963, 2.343, 15.185], [0.527, 5.734, 23.027], [1.896, 9.237, 24.5], [3.19, 3.981, 24.127], [7.147, 2.236, 24.509], [7.19, 3.979, 22.546], [5.304, 7.484, 14.16], [1.918, 3.941, 20.464], [9.92, 2.133, 19.233], [7.19, 0.489, 22.546], [0.841, 5.808, 20.866], [7.189, 7.483, 22.545], [4.337, 9.233, 24.55], [3.19, 0.482, 24.125], [5.781, 0.074, 19.041], [5.776, 5.732, 23.029], [5.536, 4.2, 18.939], [3.191, 7.482, 24.128], [7.147, 9.237, 24.5], [6.434, 9.224, 20.99], [1.94, 3.985, 22.54], [0.822, 0.699, 18.901], [8.441, 7.483, 24.129], [9.59, 2.232, 24.55], [9.911, 0.483, 22.735], [5.922, 0.858, 14.342], [8.435, 5.284, 19.915], [4.337, 2.231, 24.553], [5.913, 2.194, 20.851], [4.015, 5.519, 17.068], [4.379, 9.433, 18.227], [7.147, 5.735, 24.502], [-0.134, 9.842, 16.926], [5.918, 5.737, 20.925], [1.939, 7.483, 22.544], [0.527, 9.234, 23.025], [8.442, 0.483, 24.129], [3.271, 5.133, 14.094], [0.675, 5.51, 14.587], [4.908, 0.741, 16.833], [5.089, 5.64, 12.654], [6.256, 1.634, 16.078], [6.97, 2.276, 13.024], [2.517, 0.622, 15.456], [7.356, -0.099, 16.158], [9.153, 9.841, 14.173], [4.467, 8.648, 16.399], [1.64, 3.174, 15.693], [0.768, 9.216, 20.761], [6.877, 2.249, 17.687], [3.13, 2.296, 20.356], [3.14, 2.912, 17.574], [6.817, 9.405, 14.116], [10.076, 3.88, 15.455], [2.621, 7.422, 14.962], [7.323, 7.359, 20.316], [4.743, 2.07, 18.802], [4.69, 5.86, 18.689], [3.755, 7.533, 18.922], [-0.087, 1.448, 14.454]]}, "run_times": ["melt and quench of 2 cells with the learned potential PET-MAD, 64 runs (167 atoms): 2,083 to 6,681 s each on 4 vCPUs (AMD EPYC, Intel Xeon).", "r²SCAN relaxation, 128 runs (167 atoms): 107 to 625 s each on 16 vCPUs (AMD EPYC, Intel Xeon).", "HSE06 single point, 4 runs (167 atoms): 434 to 575 s each on 16 vCPUs (AMD EPYC)."]}